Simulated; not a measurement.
{"material": "HfO2 with Pr on 18.8% of the cation sites and compensating vacancies on 4.69% of the O sites, stress-free", "series": ["HfO2 with 6 X on cation sites and 3 anion vacancies, in a cell of 32 formula units, stress-free: the element X changes", "Fluorite oxides with 6 Pr on cation sites and 3 anion vacancies, in a cell of 32 formula units, stress-free: the host changes", "HfO2 with 2n Pr on cation sites and n anion vacancies, in a cell of 32 formula units, stress-free: the number n changes"], "method": "Plane-wave PAW DFT in our DFT code, with static nuclei, in a neutral periodic cell of 32 formula units, Hf26Pr6O61. Structures were searched with the learned potential PET-MAD, which also proposed the steps, and relaxed on r²SCAN+rVV10's forces at the k-point (¼, ¼, ¼). Values in r²SCAN, PBEsol and LDA are each relaxed again in that functional, on its own lattice, and HSE06's are single points on the r²SCAN+rVV10 structures. Energies, gaps and charges are taken on four k-points that include Γ, after a search for lower electronic states, which also tries spin in the main method, and in the others if the gap is narrow. A gap is between the last filled and the first empty level there, a defect's included. The smooth cutoff is centred at 570 eV, or 510 eV in HSE06. The cell's edges are free and its angles held, but for the monoclinic phase's own. The polar phase's long axis is a, its polar and spacer layers alternate along b, and its polar axis is c. Space groups are those of the pure oxides. Each phase was tested for a plateau by relaxing its atoms further, towards 0.001 eV/Å, and then its cell if they moved, and any fall of over 0.5 meV per formula unit was kept. The cations are in one fixed quasi-random arrangement. The 4f shell of Pr is held in the core. Coordinations are Hoppe's effective ones, with their weighted bond lengths. PET-MAD tried each compensating vacancy or guest anion on each site in turn, separately in each stress-free phase. With several such vacancies that reaches only a few of their arrangements, so a phase's lowest one may lie several to tens of meV per formula unit under the one that is given. The search for the tetragonal phase leans against forms in which Hf and Zr lose their eighth bond, and of two searches for a sevenfold phase, one that keeps it whole is preferred to one that half collapses. Two cells' levels are lined up by the mean electrostatic potential at their O atoms. There is no vibrational, surface or interface energy.", "known_errors": ["The checks against measurements give mean differences, for r²SCAN+rVV10 unless another method is named. Our marks were set beforehand. A value's is in brackets, and changes between compositions or stresses have to be within 50% of their size, with 80% going the right way.", "The polar phase's lattice constants, against measured ones of HfO2 with Ce, Y or Zr and of ZrO2: 0.6% off on 16 values (mark 1%). This met our marks.", "The HSE06 gap, against a film of Hf0.5Zr0.5O2: 6% too high on 1 value (mark 10%). This met our marks.", "The tetragonal phase's energy over the monoclinic's at 0 K, against the heats of that change in hot HfO2 and ZrO2: 28% too high on 2 values (mark 30%); the change is 98% off. This missed our marks.", "Whether the dopants with which one lab found a high remanent polarisation (Y, La, Sr, Ba, Nd, Sm and Er) favour polar over monoclinic HfO2, at 6.25%, more than those with a low one (Al, Ga, In, Mg, Co and Ni): 42 of 42 pairs go the right way. This met our marks. The order within either group wasn't tested.", "Which way HfO2's phases move with more Y, Sr, Ba, Mg or Ce, against experiment: 5 of 6 go the right way. This met our marks. The wrong one is Mg's.", "Other dopants weren't checked, nor the effects of vacancies or strain.", "VASP's r²SCAN+rVV10 differs by 6% on 23 energies (of 36 meV per formula unit on average).", "In undoped crystals, on 33 energies (of 47 meV per formula unit on average), the differences from the RPA are 6% for r²SCAN+rVV10, 33% for r²SCAN, 13% for PBEsol, 35% for LDA and 50% for HSE06.", "A doped cell's stress-free phases are searched twice, the second time harder. So a lower form may remain.", "Another quasi-random arrangement of the dopants changed 84 energies between phases by 24% on average, and 28 meV per formula unit at most."], "doubts": ["Some of these results are doubtful; see the notes after them."], "energy_over_the_polar_phase_meV_per_formula_unit": {"monoclinic (P2₁/c)": {"r²SCAN+rVV10": 9.5, "r²SCAN": -5.1, "PBEsol": -2.2, "LDA": 13.3, "HSE06": -11.5, "methods_agree_on_the_sign": "no"}, "antipolar orthorhombic (Pbca)": {"r²SCAN+rVV10": -25.1, "HSE06": -17.6, "methods_agree_on_the_sign": "yes among these, but there is no value in r²SCAN, PBEsol and LDA"}, "tetragonal (P4₂/nmc)": {"r²SCAN+rVV10": -82.3, "r²SCAN": -77.3, "PBEsol": -74.2, "LDA": -83.7, "HSE06": -77.8, "methods_agree_on_the_sign": "yes"}}, "lowest_of_these": {"r²SCAN+rVV10": "tetragonal", "r²SCAN": "tetragonal", "PBEsol": "tetragonal", "LDA": "tetragonal", "HSE06": "tetragonal"}, "r²SCAN+rVV10_over_the_polar_phase_in_two_other_quasi_random_arrangements_searched_once_meV_per_formula_unit": [{"monoclinic": 2.1, "antipolar": -4.4, "tetragonal": -72.6}, {"monoclinic": -2.7, "antipolar": -42.7, "tetragonal": -98.1}], "changes": {"from": "HfO2, stress-free", "the monoclinic (P2₁/c) phase's energy over the polar phase's, in meV per formula unit": {"r²SCAN+rVV10": 53.7, "r²SCAN": 56.6, "PBEsol": 58.6, "LDA": 62.9, "HSE06": 57.8, "methods_agree_on_the_sign": "yes"}, "the antipolar orthorhombic (Pbca) phase's energy over the polar phase's, in meV per formula unit": {"r²SCAN+rVV10": -5.3, "HSE06": -4.2, "methods_agree_on_the_sign": "yes among these, but there is no value in r²SCAN, PBEsol and LDA"}, "the tetragonal (P4₂/nmc) phase's energy over the polar phase's, in meV per formula unit": {"r²SCAN+rVV10": -163.6, "r²SCAN": -160.0, "PBEsol": -149.5, "LDA": -152.0, "HSE06": -155.0, "methods_agree_on_the_sign": "yes"}, "the polar phase's gap, in eV": {"r²SCAN+rVV10": -0.94, "r²SCAN": -0.87, "PBEsol": -0.81, "LDA": -0.85, "HSE06": -0.98, "methods_agree_on_the_sign": "yes"}, "the polar phase's last filled and first empty levels, in eV": {"HSE06": [0.04, -0.94]}}, "phases": {"polar orthorhombic (Pca2₁)": {"search": "PET-MAD relaxed 515 starts, of which 122 kept this phase, and r²SCAN+rVV10 refined 9.", "r²SCAN+rVV10": {"a_b_c_A": [5.273, 5.124, 5.17], "volume_per_cation_site_A3": 34.93, "by_element": {"Pr": {"coordination": 6.9, "bond_A": 2.394, "bader_charge_e": 2.22}, "Hf": {"coordination": 6.5, "bond_A": 2.129, "bader_charge_e": 2.71}, "O": {"coordination": 3.3, "bond_A": 2.152, "bader_charge_e": -1.38}}, "mean_anion_shifts_from_fluorite_A": {"tetragonal_along_a": 0.262, "polar_along_c": 0.2, "antipolar_along_c": 0.202}, "rms_shift_from_the_pure_phase_A": 0.31}, "r²SCAN": {"a_b_c_A": [5.29, 5.137, 5.185]}, "PBEsol": {"a_b_c_A": [5.266, 5.12, 5.165]}, "LDA": {"a_b_c_A": [5.218, 5.079, 5.122]}, "gap_eV": {"r²SCAN+rVV10": 4.04, "r²SCAN": 4.11, "PBEsol": 3.57, "LDA": 3.52, "HSE06": 5.16}, "lowest_sites_found": [{"what": "anion vacancy", "bonded_sites": ["Hf", "Pr", "Pr"], "nearest_dopant_A": 2.1, "nearest_vacancy_A": 5.9}, {"what": "anion vacancy", "bonded_sites": ["Hf", "Hf", "Hf"], "nearest_dopant_A": 3.5, "nearest_vacancy_A": 2.7}, {"what": "anion vacancy", "bonded_sites": ["Hf", "Hf", "Hf"], "nearest_dopant_A": 4.3, "nearest_vacancy_A": 2.7}]}, "monoclinic (P2₁/c)": {"search": "PET-MAD relaxed 443 starts, of which 169 kept this phase, and r²SCAN+rVV10 refined 18.", "r²SCAN+rVV10": {"a_b_c_A": [5.326, 5.19, 5.248], "angles_deg": [90.0, 90.0, 97.4], "volume_per_cation_site_A3": 35.97, "by_element": {"Pr": {"coordination": 6.5, "bond_A": 2.369, "bader_charge_e": 2.21}, "Hf": {"coordination": 6.3, "bond_A": 2.119, "bader_charge_e": 2.71}, "O": {"coordination": 3.2, "bond_A": 2.141, "bader_charge_e": -1.37}}}, "r²SCAN": {"a_b_c_A": [5.353, 5.214, 5.259], "angles_deg": [90.0, 90.0, 97.7]}, "PBEsol": {"a_b_c_A": [5.328, 5.198, 5.243], "angles_deg": [90.0, 90.0, 97.8]}, "LDA": {"a_b_c_A": [5.271, 5.149, 5.202], "angles_deg": [90.0, 90.0, 97.7]}, "gap_eV": {"r²SCAN+rVV10": 4.42, "r²SCAN": 4.45, "PBEsol": 3.94, "LDA": 3.92, "HSE06": 5.54}, "last_filled_and_first_empty_levels'_shifts_from_the_polar_phase_eV": {"HSE06": [-0.04, 0.34]}, "lowest_sites_found": [{"what": "anion vacancy", "bonded_sites": ["Hf", "Hf", "Pr"], "nearest_dopant_A": 2.1, "nearest_vacancy_A": 2.9}, {"what": "anion vacancy", "bonded_sites": ["Hf", "Hf", "Pr"], "nearest_dopant_A": 2.2, "nearest_vacancy_A": 2.9}, {"what": "anion vacancy", "bonded_sites": ["Hf", "Hf", "Pr"], "nearest_dopant_A": 2.2, "nearest_vacancy_A": 6.3}]}, "antipolar orthorhombic (Pbca)": {"search": "PET-MAD relaxed 435 starts, of which 213 kept this phase, and r²SCAN+rVV10 refined 8.", "r²SCAN+rVV10": {"a_b_c_A": [5.279, 5.106, 5.149], "volume_per_cation_site_A3": 34.7, "by_element": {"Pr": {"coordination": 7.0, "bond_A": 2.407, "bader_charge_e": 2.21}, "Hf": {"coordination": 6.5, "bond_A": 2.125, "bader_charge_e": 2.71}, "O": {"coordination": 3.2, "bond_A": 2.147, "bader_charge_e": -1.38}}}, "gap_eV": {"r²SCAN+rVV10": 4.11, "HSE06": 5.19}, "last_filled_and_first_empty_levels'_shifts_from_the_polar_phase_eV": {"HSE06": [0.07, 0.1]}, "lowest_sites_found": [{"what": "anion vacancy", "bonded_sites": ["Hf", "Pr", "Pr"], "nearest_dopant_A": 2.0, "nearest_vacancy_A": 5.3}, {"what": "anion vacancy", "bonded_sites": ["Hf", "Hf", "Hf"], "nearest_dopant_A": 3.7, "nearest_vacancy_A": 4.8}, {"what": "anion vacancy", "bonded_sites": ["Hf", "Hf", "Pr"], "nearest_dopant_A": 2.0, "nearest_vacancy_A": 4.8}]}, "tetragonal (P4₂/nmc)": {"search": "PET-MAD relaxed 451 starts, of which 169 kept this phase, and r²SCAN+rVV10 refined 11.", "r²SCAN+rVV10": {"a_b_c_A": [5.188, 5.153, 5.164], "volume_per_cation_site_A3": 34.52, "by_element": {"Pr": {"coordination": 7.4, "bond_A": 2.418, "bader_charge_e": 2.23}, "Hf": {"coordination": 6.5, "bond_A": 2.132, "bader_charge_e": 2.72}, "O": {"coordination": 3.3, "bond_A": 2.158, "bader_charge_e": -1.38}}, "rms_shift_from_the_pure_phase_A": 0.4, "share_of_Hf_and_Zr_with_eight_bonds_of_those_that_vacancies_allow": 0.31}, "r²SCAN": {"a_b_c_A": [5.204, 5.168, 5.179]}, "PBEsol": {"a_b_c_A": [5.179, 5.147, 5.158]}, "LDA": {"a_b_c_A": [5.119, 5.109, 5.109]}, "gap_eV": {"r²SCAN+rVV10": 4.39, "r²SCAN": 4.44, "PBEsol": 3.9, "LDA": 3.79, "HSE06": 5.56}, "last_filled_and_first_empty_levels'_shifts_from_the_polar_phase_eV": {"HSE06": [0.13, 0.53]}, "note": "It's nearer to the cubic phase than to the tetragonal one, and that shift is from the cubic one.", "lowest_sites_found": [{"what": "anion vacancy", "bonded_sites": ["Hf", "Hf", "Hf", "Pr"], "nearest_dopant_A": 2.2, "nearest_vacancy_A": 3.7}, {"what": "anion vacancy", "bonded_sites": ["Hf", "Hf", "Hf", "Hf"], "nearest_dopant_A": 4.3, "nearest_vacancy_A": 5.8}, {"what": "anion vacancy", "bonded_sites": ["Hf", "Hf", "Hf", "Pr"], "nearest_dopant_A": 2.2, "nearest_vacancy_A": 3.7}]}, "non-polar orthorhombic (Pbcn)": {"search": "PET-MAD relaxed 523 starts, of which 27 kept this phase, and r²SCAN+rVV10 refined 4.", "not_found": "In r²SCAN+rVV10 it relaxed to a structure nearer to the tetragonal phase. It ended 0.47 Å rms from the pure tetragonal phase, with 10 atoms over 0.7 Å from its sites, and 36% of the way to the polar phase. That end lies at -17.7 meV per formula unit from the polar phase."}}, "r²SCAN+rVV10_structure_of_the_polar_phase": {"cell_A": [[10.547, 0.0, 0.0], [0.0, 10.249, 0.0], [0.0, 0.0, 10.34]], "fractional_positions": {"Pr": "0.0164 0.9942 0.9955; 0.2396 0.5160 0.2638; 0.5145 0.2291 0.2628; 0.4876 0.5067 0.5117; 0.4988 0.7574 0.7563; 0.7350 0.5056 0.2577", "Hf": "0.0148 0.0131 0.4847; 0.9824 0.2499 0.2430; 0.9823 0.2420 0.7457; 0.0181 0.5045 0.9986; 0.0020 0.5129 0.5020; 0.9807 0.7444 0.2452; 0.9858 0.7333 0.7481; 0.2354 0.0136 0.2481; 0.2340 0.0104 0.7339; 0.2620 0.2247 0.9793; 0.2555 0.2506 0.4971; 0.2308 0.5114 0.7530; 0.2685 0.7376 0.0008; 0.2365 0.7535 0.5160; 0.5190 0.0085 0.0068; 0.4996 0.0240 0.5246; 0.4887 0.2459 0.7635; 0.5152 0.5076 0.9961; 0.4914 0.7472 0.2305; 0.7615 0.0047 0.2424; 0.7404 0.0066 0.7429; 0.7711 0.2386 0.9936; 0.7669 0.2345 0.4987; 0.7358 0.4992 0.7529; 0.7693 0.7287 0.9890; 0.7602 0.7435 0.5156", "O": "0.1456 0.1600 0.1256; 0.1163 0.1531 0.3708; 0.1264 0.1387 0.6161; 0.1293 0.1451 0.8563; 0.0640 0.4130 0.1736; 0.1521 0.4073 0.4481; 0.0628 0.4074 0.6884; 0.1870 0.4037 0.9370; 0.1259 0.6638 0.1209; 0.1035 0.6560 0.3850; 0.1208 0.6347 0.6272; 0.1165 0.6354 0.8754; 0.0722 0.9135 0.1976; 0.1763 0.9158 0.4193; 0.0898 0.8861 0.6481; 0.1975 0.8871 0.8864; 0.3817 0.1159 0.1140; 0.3681 0.0877 0.3860; 0.3814 0.1398 0.6280; 0.3703 0.0922 0.8654; 0.3728 0.3554 0.3795; 0.3241 0.3655 0.6575; 0.4251 0.3348 0.9314; 0.3864 0.6149 0.1201; 0.3640 0.6806 0.3839; 0.3514 0.6328 0.6374; 0.3649 0.6007 0.8815; 0.3222 0.8542 0.1781; 0.3563 0.8949 0.6158; 0.4370 0.8399 0.9580; 0.6561 0.1251 0.1151; 0.6397 0.0826 0.3933; 0.6245 0.1426 0.6329; 0.6146 0.1359 0.8751; 0.5416 0.4214 0.1666; 0.6425 0.3584 0.4208; 0.5688 0.4061 0.7000; 0.6803 0.3968 0.9293; 0.6278 0.6567 0.1154; 0.6172 0.6986 0.3786; 0.6444 0.6270 0.6258; 0.6303 0.6274 0.8772; 0.5769 0.9173 0.1884; 0.6183 0.8899 0.5993; 0.6716 0.8928 0.8942; 0.8905 0.1102 0.1297; 0.8744 0.1228 0.3692; 0.8836 0.1004 0.6168; 0.8609 0.1081 0.8616; 0.8195 0.3324 0.1608; 0.9045 0.3613 0.4133; 0.8178 0.3358 0.6684; 0.9383 0.3335 0.9226; 0.8888 0.6133 0.1182; 0.8697 0.6289 0.3878; 0.8775 0.6072 0.6302; 0.8718 0.5889 0.8737; 0.8278 0.8485 0.1475; 0.8828 0.8780 0.4014; 0.8381 0.8467 0.6725; 0.9235 0.8229 0.9081"}}, "notes_on_the_results": {"doubts": ["The cell that is listed as the polar phase is strongly distorted, and lies 29% of the way to the tetragonal phase. The other energies count from it.", "The cell that is listed as the antipolar phase is strongly distorted, and lies 26% of the way to another variant of itself.", "In r²SCAN, the antipolar phase distorted past our own limits for counting it as that phase. It ended 0.38 Å rms from the pure antipolar phase, with 8 atoms over 0.7 Å from its sites, and 40% of the way to the cubic phase.", "In PBEsol, the antipolar phase distorted past our own limits for counting it as that phase. It ended 0.39 Å rms from the pure antipolar phase, with 10 atoms over 0.7 Å from its sites, and 42% of the way to the cubic phase.", "In LDA, the antipolar phase distorted past our own limits for counting it as that phase. It ended 0.39 Å rms from the pure antipolar phase, with 10 atoms over 0.7 Å from its sites, and 43% of the way to the cubic phase.", "The cell that is listed as tetragonal is so only on average. It has distorted with the cell's own period, and only 31% of the Hf and Zr that could have eight bonds keep them. An undistorted tetragonal phase would lie higher."]}, "run_times": ["one phase's search with PET-MAD, and its r²SCAN+rVV10 relaxations in our DFT code, 20 runs (93 atoms): 1,515 to 13,162 s each on 8 vCPUs (AMD EPYC, AMD EPYC 9755, Intel Xeon).", "tighter r²SCAN+rVV10 relaxations of the phases in our DFT code, 12 runs (93 atoms): 76 to 217 s each on 8 vCPUs (AMD EPYC 9755).", "r²SCAN+rVV10 single points in our DFT code, with a search for lower electronic states and Bader charges (93 atoms): 1,773 s on 8 vCPUs (AMD EPYC 9755).", "the phases, bands and saddle relaxed again in r²SCAN, in our DFT code, with steps from PET-MAD (93 atoms): 1,141 s on 8 vCPUs (AMD EPYC 9755).", "tighter r²SCAN relaxations of the phases in our DFT code (93 atoms): 332 s on 8 vCPUs (AMD EPYC 9755).", "r²SCAN single points in our DFT code, with a search for lower electronic states (93 atoms): 654 s on 8 vCPUs (AMD EPYC 9755).", "the phases, bands and saddle relaxed again in PBEsol, in our DFT code, with steps from PET-MAD (93 atoms): 655 s on 8 vCPUs (AMD EPYC 9755).", "tighter PBEsol relaxations of the phases in our DFT code (93 atoms): 234 s on 8 vCPUs (AMD EPYC 9755).", "PBEsol single points in our DFT code, with a search for lower electronic states (93 atoms): 345 s on 8 vCPUs (AMD EPYC 9755).", "the phases, bands and saddle relaxed again in LDA, in our DFT code, with steps from PET-MAD (93 atoms): 425 s on 8 vCPUs (AMD EPYC 9755).", "tighter LDA relaxations of the phases in our DFT code (93 atoms): 299 s on 8 vCPUs (AMD EPYC 9755).", "LDA single points in our DFT code, with a search for lower electronic states (93 atoms): 293 s on 8 vCPUs (AMD EPYC 9755).", "HSE06 single points in our DFT code, with a search for lower electronic states (93 atoms): 57 s on one H100.", "r²SCAN+rVV10 single points in our DFT code, with a search for lower electronic states, 2 runs (93 atoms): 304 to 383 s each on 8 vCPUs (AMD EPYC 9755)."]}